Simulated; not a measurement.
{"formula": "CsAgCu2Cl4", "space_group": "I222", "property": "band gap", "method": {"name": "HSE06, without phonons or spin–orbit coupling, but for the values that name the coupling", "program": "dft", "known_error": "In our tests on 80 compounds of Cu or Ag, HSE06 missed the measured gap by 0.35 eV on average, and was usually too narrow."}, "notes": ["Coordinates of k are in the reciprocal axes of the conventional cell.", "The remaining notes are on the crystal's structure and ground state.", "r²SCAN binds monovalent Cu in halides too weakly against divalent Cu and the metal, by 0.3 to 0.5 eV for each Cu atom in our tests against measurement. So it makes the real CuCl, CuBr and CuI unstable, and halides with less Cu too stable."], "values": {"band_gap_eV": 3.54, "gap_type": "indirect", "valence_top_at": "zone-boundary point k = (0, 0, 1)", "conduction_bottom_at": "Γ", "least_direct_gap_eV": 4.19, "least_direct_gap_at": "Γ", "band_gap_with_spin_orbit_eV": 3.53}, "structure": {"cell": {"a": 6.465, "b": 8.04, "c": 8.448}, "sites": [["Cs", "2a", 0, 0, 0], ["Ag", "2c", 0, 0, 0.5], ["Cu", "4j", 0, 0.5, 0.154], ["Cl", "8k", 0.2484, 0.3287, 0.823]], "relaxed_in": "r²SCAN+rVV10", "starting_structure": "a calculated one from the Alexandria database"}, "ground_state": {"method": "r²SCAN+rVV10", "program": "dft", "energy_above_hull_meV_per_atom": 60, "band_gap_eV": 2.33, "magnetic_order": "none"}, "notes_on_the_results": {"notes": ["The gap with spin–orbit coupling is HSE06's, less the 0.01 eV that the coupling takes from the gap in r²SCAN on this structure."]}, "run_times": {"this_property": ["HSE06 single point with band energies (8 atoms, 45 k-points, bands at 5 k-points): 17 s on 16 vCPUs (AMD EPYC).", "r²SCAN single point, 2 runs (8 atoms): 10 s (45 k-points) and 15 s (192 k-points) on 4 vCPUs (Intel Xeon).", "r²SCAN single point with band energies, 2 runs (8 atoms, 45 k-points): 10 s (bands at 8 k-points) and 17 s (bands at 51 k-points) on 4 vCPUs (Intel Xeon).", "r²SCAN+SOC single point with band energies (8 atoms, 45 k-points, with a search for the band edges over many further k-points): 27 s on 16 vCPUs (AMD EPYC).", "Together these used 15 vCPU-minutes.", "Of these, the runs added for a study of the band edges with spin–orbit coupling (methods run: r²SCAN, r²SCAN+SOC) used 11 vCPU-minutes.", "A calculation may also rest on runs that weren't added for it."]}}